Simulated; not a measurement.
{"material": "amorphous Si₇₉H₂₁ at 2.302 g/cm³", "family": "covalent amorphous films", "design": {"base": "Si", "second": "H", "second_percent": 21, "third": null, "third_percent": 0, "fourth": null, "fourth_percent": 0, "packing": 103}, "nominal_atomic_percent": {"H": 21.0, "Si": 79.0}, "method": "One cell of this glass, which learned potentials quenched from the melt and DFT then relaxed. One cell's values scatter about the glass's. Springs hindered gas molecules from forming while it was hot, and where there is Si they also hinder any O from bonding to C or H. The density is an input. So fast a quench leaves far more dangling bonds than a real film has, and the composition may really crystallise or unmix. VASP then calculated the cells in r²SCAN+rVV10 at one k-point, without spin. A cell counts as relaxed if no force is over 0.15 eV/Å. A learned potential proposes how the ions follow a strain or a field, and directions in which it slides are pinned. That can leave one cell's modulus a fifth too high. The moduli are Voigt's averages, an upper bound. Neighbours are counted within 0.4 Å of the sum of their covalent radii but not across four-membered rings, and their means are over the atoms other than hydrogen. The mean bond length averages each kind of bond's median, and leaves out bonds to hydrogen. The formation energy is from the elements' crystals and molecules, whose runs had their own cutoff and k-meshes, with no correction. The electrons' responses are plain r²SCAN's. The spectrum is of independent electrons on a finer mesh, with the empty bands raised by HSE06's shift. The index is at 633 nm, from ε∞ in a finite field, with that spectrum's dispersion. A defect's absorption can pull a cell's index below √ε∞.", "check_against_measurements": {"summary": "Against measurements on deposited films, at their measured densities, this method's mean error, and its root-mean-square error in a change, were: Young's modulus 15% high and 31% (9 cases, and 4 with no value); index 31% high and 76% (10 cases, and 7 with no value); dielectric constant κ 4% low and 23% (13 cases, and 1 with no value). Over amorphous materials of all sorts, they were 1% high and 2% for 50 bond lengths, and 1% high and 13% for 53 coordination numbers. The index did no better than predicting no change. No formation energy or thermal conductivity was compared.", "properties": {"Young's modulus": {"bar": "missed, with an error in a change of 31%, against a bar of 22% and 143% for predicting no change", "least_change_taken_as_resolved": "37%"}, "dielectric constant κ": {"bar": "missed, with an error in a change of 23%, against a bar of 15% and 40% for predicting no change", "least_change_taken_as_resolved": "27%"}, "mean bond length": {"bar": "missed, with an error in a change of 2.7% among films, against a bar of 2% and 22% for predicting no change", "least_change_taken_as_resolved": "4%"}, "mean coordination number": {"bar": "missed, with an error in a change of 13% (15% among films), against a bar of 10% and 69% for predicting no change", "least_change_taken_as_resolved": "17%"}}, "failed": {"refractive index": "an error in a change of 76%, against a bar of 3.5% and 18% for predicting no change"}}, "atoms_in_the_cell": {"H": 24, "Si": 90}, "density_g_per_cm3": 2.302, "youngs_modulus_gpa": 96.77, "mean_coordination": 3.978, "mean_bond_length_angstrom": 2.322, "formation_energy_ev_per_atom": 0.242, "pressure_gpa": 4.868, "bulk_modulus_gpa": 70.765, "shear_modulus_gpa": 38.036, "failures": [], "structure_from_the_learned_potential": {"cubic_cell_side_angstrom": 12.256, "positions_angstrom": {"H": [[0.209, 3.605, 7.972], [10.683, 5.396, 5.564], [8.753, 6.281, 5.97], [0.021, 7.511, 4.743], [12.109, 1.568, 4.112], [2.54, 4.644, 9.551], [7.882, 6.842, 0.834], [6.572, 5.487, 6.775], [11.445, 3.492, 5.683], [6.321, 3.702, 8.014], [7.408, 8.692, 10.93], [5.649, 4.544, 11.694], [8.575, 4.108, 6.616], [10.2, 11.58, 5.521], [8.72, 5.127, 11.527], [6.175, 7.66, 4.663], [10.908, 5.0, 9.751], [7.664, 5.174, 4.665], [10.798, 6.312, 7.281], [4.601, 3.603, 9.269], [10.435, 4.691, 0.776], [0.116, 5.012, 6.432], [9.602, 4.339, 8.562], [5.598, 5.523, 9.866]], "Si": [[0.814, 7.878, 5.959], [9.712, 8.596, 9.909], [7.782, 11.967, 0.332], [4.018, 9.73, 0.6], [2.171, 11.409, 3.693], [6.167, 8.575, 10.103], [7.307, 9.782, 6.528], [4.765, 10.249, 10.761], [6.051, 3.042, 2.902], [9.952, 2.378, 11.069], [3.056, 4.248, 0.52], [2.258, 7.024, 3.44], [1.042, 6.461, 9.173], [11.072, 11.129, 0.126], [2.262, 8.268, 0.165], [8.997, 10.51, 2.931], [3.572, 10.262, 5.211], [0.564, 2.34, 1.311], [1.211, 5.83, 6.962], [2.729, 1.43, 1.28], [5.104, 1.606, 12.067], [3.319, 4.814, 6.557], [0.697, 11.385, 7.246], [9.285, 0.326, 6.15], [12.0, 2.767, 6.84], [5.726, 11.064, 5.187], [11.962, 8.397, 9.295], [8.363, 1.667, 4.529], [4.929, 6.692, 10.475], [9.457, 6.934, 7.1], [4.12, 4.198, 2.639], [10.431, 1.456, 7.752], [1.046, 5.037, 3.796], [1.284, 9.446, 10.64], [4.241, 6.461, 2.391], [9.55, 0.116, 11.231], [11.226, 7.574, 1.252], [3.705, 6.435, 0.132], [12.238, 2.685, 11.297], [1.323, 1.193, 6.447], [6.345, 2.608, 5.145], [11.298, 1.613, 2.85], [4.902, 1.192, 2.115], [2.404, 1.616, 8.505], [1.03, 11.393, 11.826], [10.349, 9.108, 4.183], [8.213, 6.911, 9.015], [7.934, 6.407, 2.264], [7.991, 11.554, 7.794], [0.953, 8.439, 2.083], [10.958, 5.158, 4.143], [9.741, 3.234, 3.469], [8.031, 4.053, 2.128], [11.589, 12.112, 8.974], [10.934, 11.635, 2.336], [2.968, 10.837, 7.401], [4.282, 0.433, 7.944], [10.019, 7.044, 3.119], [1.034, 4.548, 1.575], [2.778, 1.275, 4.675], [4.864, 0.939, 5.775], [11.612, 5.53, 0.38], [8.492, 3.789, 12.155], [6.418, 3.333, 11.313], [5.946, 9.422, 1.869], [4.32, 6.954, 6.986], [10.017, 9.02, 12.169], [3.271, 3.732, 8.639], [2.583, 11.398, 1.347], [1.07, 0.929, 10.298], [12.183, 4.919, 10.509], [11.821, 9.388, 7.168], [8.067, 9.756, 0.946], [9.64, 9.104, 6.339], [9.585, 10.927, 9.386], [9.211, 2.965, 8.961], [6.052, 12.11, 11.017], [6.411, 8.044, 7.83], [5.862, 11.48, 2.944], [7.324, 4.523, 5.958], [3.016, 2.335, 11.407], [2.796, 3.648, 4.492], [0.149, 10.213, 3.429], [7.883, 0.26, 2.687], [6.915, 2.853, 9.075], [3.234, 7.288, 9.023], [3.038, 8.075, 5.353], [6.391, 0.599, 8.876], [6.109, 7.514, 3.179], [3.125, 9.578, 9.288]]}}, "structure_relaxed_by_dft": {"cubic_cell_side_angstrom": 12.256, "positions_angstrom": {"H": [[0.16, 3.652, 8.048], [10.715, 5.33, 5.587], [8.815, 6.257, 5.92], [0.042, 7.504, 4.719], [12.088, 1.543, 4.139], [2.589, 4.673, 9.568], [7.896, 6.857, 0.832], [6.611, 5.538, 6.705], [11.474, 3.461, 5.677], [6.313, 3.718, 7.997], [7.423, 8.695, 10.88], [5.665, 4.533, 11.765], [8.577, 4.065, 6.627], [10.221, 11.604, 5.499], [8.676, 5.124, 11.437], [6.144, 7.665, 4.661], [10.91, 4.992, 9.749], [7.765, 5.124, 4.619], [10.87, 6.297, 7.286], [4.637, 3.608, 9.27], [10.397, 4.741, 0.76], [0.221, 4.974, 6.372], [9.596, 4.367, 8.557], [5.611, 5.511, 9.888]], "Si": [[0.78, 7.888, 5.962], [9.726, 8.58, 9.925], [7.793, 11.986, 0.357], [4.004, 9.75, 0.621], [2.156, 11.421, 3.735], [6.131, 8.6, 10.141], [7.268, 9.773, 6.566], [4.737, 10.282, 10.779], [6.056, 3.012, 2.858], [9.971, 2.382, 11.052], [3.013, 4.262, 0.478], [2.265, 7.016, 3.464], [1.044, 6.469, 9.184], [11.083, 11.145, 0.095], [2.246, 8.278, 0.169], [9.0, 10.545, 2.918], [3.563, 10.257, 5.227], [0.537, 2.352, 1.334], [1.241, 5.848, 6.965], [2.679, 1.44, 1.281], [5.109, 1.57, 12.044], [3.338, 4.805, 6.553], [0.67, 11.407, 7.192], [9.27, 0.322, 6.126], [12.024, 2.813, 6.881], [5.724, 11.053, 5.203], [11.972, 8.408, 9.304], [8.333, 1.702, 4.534], [4.951, 6.684, 10.504], [9.514, 6.88, 7.073], [4.098, 4.141, 2.594], [10.408, 1.493, 7.712], [1.041, 5.03, 3.797], [1.294, 9.447, 10.643], [4.228, 6.422, 2.401], [9.534, 0.127, 11.222], [11.214, 7.594, 1.279], [3.688, 6.449, 0.136], [0.003, 2.688, 11.303], [1.34, 1.226, 6.49], [6.307, 2.638, 5.137], [11.289, 1.608, 2.863], [4.861, 1.157, 2.088], [2.451, 1.616, 8.584], [1.044, 11.394, 11.826], [10.309, 9.123, 4.181], [8.268, 6.906, 8.981], [7.936, 6.392, 2.26], [7.992, 11.554, 7.798], [0.96, 8.433, 2.107], [10.964, 5.139, 4.152], [9.737, 3.228, 3.451], [8.035, 4.04, 2.092], [11.554, 12.115, 8.903], [10.931, 11.65, 2.298], [2.947, 10.849, 7.404], [4.301, 0.43, 7.965], [10.003, 7.033, 3.146], [1.016, 4.563, 1.578], [2.788, 1.285, 4.706], [4.873, 0.942, 5.795], [11.603, 5.557, 0.384], [8.501, 3.792, 12.117], [6.408, 3.32, 11.327], [5.955, 9.406, 1.858], [4.331, 6.936, 7.009], [10.014, 9.029, 12.177], [3.304, 3.748, 8.649], [2.568, 11.394, 1.391], [1.011, 0.886, 10.275], [12.183, 4.919, 10.516], [11.782, 9.392, 7.176], [8.069, 9.762, 0.95], [9.605, 9.067, 6.346], [9.587, 10.913, 9.393], [9.202, 2.989, 8.953], [6.089, 12.095, 11.009], [6.394, 8.029, 7.873], [5.813, 11.459, 2.962], [7.353, 4.524, 5.925], [3.027, 2.326, 11.401], [2.798, 3.64, 4.483], [0.131, 10.227, 3.416], [7.833, 0.272, 2.712], [6.902, 2.886, 9.079], [3.251, 7.273, 9.048], [3.019, 8.079, 5.393], [6.419, 0.617, 8.876], [6.101, 7.491, 3.175], [3.13, 9.571, 9.272]]}}, "run_times": ["melt and quenches on learned NEPs in LAMMPS, and an anneal on PET-MAD-S 1.6, 6 runs (114 to 115 atoms): 4,934 to 7,920 s each on 4 vCPUs (AMD EPYC).", "r²SCAN+rVV10 relaxation in VASP, 6 runs (114 to 115 atoms): 272 to 1,510 s each on 16 vCPUs (AMD EPYC).", "r²SCAN response to a field in VASP, 2 runs (115 atoms): 717 to 1,040 s each on 16 vCPUs (AMD EPYC, Intel Xeon).", "r²SCAN+rVV10 force constants in VASP, 2 runs (115 atoms): 295 to 443 s each on 16 vCPUs (AMD EPYC, Intel Xeon).", "r²SCAN+rVV10 elastic constants in VASP, 6 runs (114 to 115 atoms): 464 to 855 s each on 16 vCPUs (AMD EPYC, Intel Xeon).", "HSE06 levels in VASP, 4 runs (114 to 115 atoms): 53 to 129 s each on 16 vCPUs (AMD EPYC, Intel Xeon).", "r²SCAN optical spectrum in VASP, 4 runs (114 to 115 atoms): 205 to 415 s each on 16 vCPUs (AMD EPYC, Intel Xeon).", "r²SCAN response to a field in VASP, with no result, 2 runs: 34 to 39 s each on 16 vCPUs (AMD EPYC, Intel Xeon)."]}